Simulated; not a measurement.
{"step": "W(C2H5)F* → WF* + C2H5*", "face": "W(110)", "about": "Part of a network of reactions for the thermal atomic layer deposition of W on itself. The slab was cut from the crystal at rev-vdW-DF2's lattice (a = 3.172 Å), and is 6.7 Å thick, with its lowest 50% of atoms held. In rev-vdW-DF2's tests of this slab with Cl, CO and an adatom, a finer k-mesh than the energies' moved an energy of adsorption by up to 0.04 eV (2.1%), a wider cell (where the site was the same) by 0.010 eV (0.5%), and more held layers by 0.02 eV (0.8%), where the percentages are of those energies' mean size.", "method": "Plane-wave PAW DFT in our DFT code. rev-vdW-DF2 made the structures and vibrations, from starts that learned potentials proposed, and r²SCAN+rVV10, optB88-vdW and RPBE are single points on those structures. optB88-vdW is close kin to rev-vdW-DF2, so their agreement shows little, and RPBE has no dispersion, so it binds large fragments too weakly. A star marks what is adsorbed. Each fragment is alone in its cell on a clean face, where a film that grows is crowded and rough. Energies are electronic, with no zero-point energy unless they say so. The slab is W64, with its lowest 32 atoms held, in a cell of 1.14 nm² by 25 Å, with a dipole correction. Its k-mesh is 3×3 for structures and 3×3 for energies, which are extrapolated from a Gaussian smearing of 0.2 eV. Each energy had a search for lower electronic states. rev-vdW-DF2's also tested for a magnet, and the other methods have spin only where it found one. Wavenumbers are with the slab held still, so by the reduced mass the stretch of a bond to one of its atoms is too low, by up to about half where that atom is much the lighter. Reactants and products are each at their lowest found, and apart, from runs that aren't among those timed here. Atoms count as bonded within 1.22 times the sum of their covalent radii plus 0.1 Å, and hollows of different stacking aren't told apart.", "search": "The learned potential PET-MAD began 18 scans and 40 guesses with the bonds half made, and refined the lowest, which it also tried at 24 other places. Another learned potential climbed from 32 copies of the lowest tops. DFT tried 3 of the lowest paths, and a lower one may exist. Moves between sites and conformers are taken to be faster than the step. One calculator jumped between all these structures, which is the likely cause of any warning on its trajectory's energy.", "known_errors": ["Against 15 barriers of small molecules on Ru, Rh, Ir and NiAl, derived from measurements (three are those of functionals that match molecular beams, one of them RPBE), the mean absolute error was 0.41 eV (46% of the mean size) in rev-vdW-DF2, 0.50 (55%) in r²SCAN+rVV10, 0.35 (39%) in optB88-vdW and 0.16 (18%) in RPBE. On average rev-vdW-DF2 put the 7 from the gas 0.56 eV (77%) too low, the 5 splittings on the surface 0.29 eV (31%) too low and the 3 recombinations 0.28 eV (22%) too high. In rev-vdW-DF2, 29 differences between them of over 0.2 eV (0.87 on average) were 58% off, and 86% had the right sign. So rev-vdW-DF2 missed our pass mark (0.2 eV and 25%, with differences under 50% off and 85% right in sign). RPBE met it. Trends between faces are barely tested. No measured case had a halogen, a precursor or a large ligand, or was on Mo or a silicide.", "In all 26 whole reactions that were checked against tabulated enthalpies (of metal halides, carbonyls and RuO₄), all four methods put the way from the gaseous precursor to the film too far uphill, by a mean 1.6 to 1.9 eV a molecule (47% to 57% of the mean size). Their spread doesn't show this error, and how it's shared among the steps is unknown.", "A random 162 steps were searched again on PET-MAD alone, about three times as hard and from another seed. In rev-vdW-DF2 its top was over 0.1 eV lower (about 14% of a typical barrier) in 24, and that much higher in 11. Only 10 of the lower ones were converged saddles that lead to the products, and those were at most 0.5 eV lower.", "As a test of the program alone, VASP made r²SCAN+rVV10 single points on the same structures for 1099 steps of smaller fragments without spin. Its barriers differed from our DFT code's by a mean 0.004 eV (0.6% of their mean size), and by at most 0.03."], "outcome": "The top is a saddle that was converged on DFT's forces, with a negative curvature along its mode. DFT relaxations from its two sides gave the structures before and after it. Those could stop at 0.05 eV/Å, so either may be a shelf and no true minimum.", "top_above_the_reactants_eV": {"rev-vdW-DF2": 0.75, "r²SCAN+rVV10": 0.83, "optB88-vdW": 0.72, "RPBE": 0.8, "range": "0.11 eV, 14% of their mean size (0.11 eV without RPBE)"}, "reaction_energy_eV": {"rev-vdW-DF2": -0.07, "r²SCAN+rVV10": -0.18, "optB88-vdW": 0.02, "RPBE": 0.03, "range": "0.21 eV, of values near zero (0.20 eV without RPBE)", "signs": "too near zero to tell"}, "rates": {"about": "By transition-state theory, at kT/h over the highest in free energy of the top and the two sides, with no tunnelling, diffusion or count of equivalent paths. Where two fragments meet, a constant is per site, and is to be multiplied by both coverages. The adsorbate's atoms vibrate harmonically on a rigid slab, with imaginary modes and those under 50 cm⁻¹ raised to that, which understates the entropy of what is loosely bound.", "°C": [200, 300, 400], "forward": {"rev-vdW-DF2_zero_point_change_to_the_top_eV": -0.02, "rev-vdW-DF2_prefactor_over_the_top_at_300_°C_per_s": "6.6e+12", "log10_rate_constant_per_s": {"rev-vdW-DF2": [5.0, 6.4, 7.4], "r²SCAN+rVV10": [4.2, 5.7, 6.8], "optB88-vdW": [5.3, 6.6, 7.6], "RPBE": [4.5, 6.0, 7.0], "range": [1.1, 0.9, 0.8], "range_without_RPBE": [1.1, 0.9, 0.8]}}, "backward": {"rev-vdW-DF2_zero_point_change_to_the_top_eV": 0.0, "rev-vdW-DF2_prefactor_over_the_top_at_300_°C_per_s": "2.2e+13", "log10_rate_constant_per_s": {"rev-vdW-DF2": [4.5, 6.1, 7.2], "r²SCAN+rVV10": [2.6, 4.5, 5.9], "optB88-vdW": [5.8, 7.2, 8.1], "RPBE": [5.0, 6.5, 7.6], "range": [3.2, 2.7, 2.2], "range_without_RPBE": [3.2, 2.7, 2.2]}}}, "in_rev-vdW-DF2": {"apart": {"W(C2H5)F*": "W to 4 W; C to 1 W; H to 1 W", "WF*": "W to 4 W", "C2H5*": "C to 3 W; H to 1 W (×3); C to 1 W"}, "along_the_path": {"before": {"eV_against_the_top_on_the_structures_mesh": -0.74, "parting_W1–C2_Å": 2.13, "bonded": "W to 4 W; C to 1 W; H to 1 W"}, "top": {"eV_against_the_top_on_the_structures_mesh": 0.0, "parting_W1–C2_Å": 2.67, "bonded": "W to 4 W; C to 1 W"}, "after": {"eV_against_the_top_on_the_structures_mesh": -0.57, "parting_W1–C2_Å": 3.6, "bonded": "W to 4 W; C to 2 W; H to 1 W"}}, "at_the_top": {"bonds_to_the_slab_Å": {"W1–W(s)": [2.49, 2.55, 2.77, 2.85], "C2–W(s)": [2.29]}, "own_bonds_Å": {"W1–C2": 2.67, "C2–H3": 1.12, "C2–H4": 1.12, "C2–C5": 1.53, "C5–H6": 1.1, "C5–H7": 1.1, "C5–H8": 1.12, "W1–F9": 1.91}, "bader_charge_e": -0.43, "bader_charges_e": {"W1": 0.62, "C2": -0.35, "H3": -0.03, "H4": -0.02, "C5": 0.03, "H6": 0.01, "H7": 0.02, "H8": -0.05, "F9": -0.66}, "work_function_eV": {"clean": 5.02, "with_it": 5.11}, "d_band_centre_of_the_bonded_atoms_when_clean_eV": 0.0, "largest_move_of_a_slab_atom_Å": 0.15, "wavenumbers_cm-1": "159i 43 61 67 101 141 148 176 215 230 369 529 592 828 919 975 1134 1149 1344 1368 1385 1422 2703 2738 2765 2930 2991", "structure_Å": "W1 0.00 0.00 1.89; C2 -2.32 1.25 2.36; H3 -1.96 0.43 3.04; H4 -3.40 0.99 2.36; C5 -2.11 2.59 3.06; H6 -1.05 2.87 3.14; H7 -2.54 2.60 4.08; H8 -2.62 3.42 2.51; F9 0.39 0.08 3.77; W(s) -0.94 -1.43 0.00; W(s) -1.77 1.20 0.14; W(s) 1.78 -1.33 0.12; W(s) 0.98 1.28 0.00"}}, "run_times": ["a search for a fragment's poses with the learned potential PET-MAD (73 atoms): 483 s on 16 vCPUs (Intel Xeon).", "a search for a step's saddles with the learned potential PET-MAD (73 atoms): 959 s on 16 vCPUs (AMD EPYC).", "rev-vdW-DF2 search for a saddle and its ends in our DFT code, with the learned potential PET-MAD choosing the steps, 5 runs (73 atoms): 1,195 to 8,726 s each on 16 vCPUs (AMD EPYC, Intel Xeon).", "rev-vdW-DF2 relaxation of a slab in our DFT code (64 atoms): 78 s on 16 vCPUs (Intel Xeon).", "rev-vdW-DF2 single point on a slab in our DFT code, with a search for lower electronic states, 3 runs (64 to 73 atoms): 122 to 695 s each on 16 vCPUs (AMD EPYC, Intel Xeon).", "r²SCAN+rVV10 single point on a slab in our DFT code, with a search for lower electronic states, 2 runs (64 to 73 atoms): 151 to 200 s each on 16 vCPUs (AMD EPYC, Intel Xeon).", "optB88-vdW single point on a slab in our DFT code, with a search for lower electronic states, 2 runs (64 to 73 atoms): 45 to 155 s each on 16 vCPUs (AMD EPYC, Intel Xeon).", "RPBE single point on a slab in our DFT code, with a search for lower electronic states, 2 runs (64 to 73 atoms): 29 to 180 s each on 16 vCPUs (AMD EPYC, Intel Xeon).", "searches for saddles and their ends with a learned potential, and not DFT (73 atoms): 21 s on one shared H100.", "rev-vdW-DF2 force constants of an adsorbate by finite differences in our DFT code, 2 runs (73 atoms): 741 to 1,361 s each on 16 vCPUs (AMD EPYC, Intel Xeon)."]}